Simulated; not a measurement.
{"formula": "HfCu6Zn6", "space_group": "Immm", "property": "optical response and colour of a metal", "method": {"name": "r²SCAN", "program": "dft", "known_error": "In our tests on 21 metals, its reflectance near 633 nm missed the measured one by 4 percentage points in the median, but by 19 to 28 in copper, TiN and AuAl₂, and in an earlier test by 38 in VN."}, "notes": ["The spectrum is that of independent particles, without local fields or spin–orbit coupling. The free electrons' damping isn't calculated, but taken as 0.1 eV. The transitions between bands are smeared by 0.1 eV, and their lifetimes, which would smooth peaks and dips, are left out.", "A reflectance is a flat surface's at normal incidence, and the colour is that of its mirror reflection in daylight. They and ε are means over polarisations. The film is free-standing and has that mean ε, and the sunlight is AM1.5G. The sphere is far smaller than the wavelength, and a value for a range is a mean over photon energy.", "r²SCAN puts the filled d bands of Cu too high, so any transitions from them begin too low, in a true metal by some tenths of an eV.", "The lowest plasmon is taken as the first energy at which ε₁ rises through zero with an ε₂ under 2, or under 5 if that zero is sharp. The strongest peak of energy loss can lie far higher. Over 8 eV ε₁ often grazes zero, so the plasmon can be many eV wide, and another zero could have counted. Its energy hasn't been tested against measurement."], "values": {"unscreened_plasma_energy_of_free_electrons_eV": 4.7, "least_unscreened_plasma_energy_over_polarisations_eV": 4.38, "polarisation_of_plasmon_and_onset": "along a", "lowest_plasmon_eV": 13.69, "interband_onset_eV": null, "reflectance_percent": {"450 nm": 53, "550 nm": 69, "633 nm": 73, "650 nm": 73}, "permittivity_at_633_nm": {"ε1": -15, "ε2": 15}, "interband_ε2": {"0.5 eV": 151, "0.75 eV": 97, "1 eV": 52, "1.25 eV": 31, "1.5 eV": 22, "2 eV": 14, "3 eV": 9.2, "5 eV": 6.8}, "plasmonic_quality_−ε1/ε2_at_633_nm": 1.0, "colour_CIELAB": {"L*": 86, "a*": -1, "b*": 13, "C*": 13}, "sunlight_absorbed_by_an_opaque_piece_percent": 27, "daylight_through_a_10_nm_film_percent": 31, "width_of_hyperbolic_range_eV": 0.0, "absorption_of_a_small_sphere_in_water_um2_per_um3": {"400 to 700 nm": 22, "700 to 1350 nm": 2.8}, "mean_interband_ε2_from_800_to_2500_nm": 64}, "structure": {"cell": {"a": 4.821, "b": 8.415, "c": 8.545}, "sites": [["Hf", "2a", 0, 0, 0], ["Cu", "4h", 0, 0.2807, 0.5], ["Cu", "8k", 0.25, 0.25, 0.25], ["Zn", "4g", 0, 0.3437, 0], ["Zn", "4i", 0, 0, 0.3481], ["Zn", "4j", 0.5, 0, 0.1988]], "relaxed_in": "r²SCAN", "starting_structure": "a calculated one from the Alexandria database"}, "ground_state": {"method": "r²SCAN", "program": "dft", "energy_above_hull_meV_per_atom": 24, "magnetic_order": "none"}, "notes_on_the_results": {"notes": ["The free electrons' plasma energy is 4.70 eV (5.1 along a, 4.4 along b and 4.6 along c). The plasmon is given for light polarised along a, where the crystal conducts best. With the transitions between bands, the lowest plasmon lies at 13.69 eV, where that polarisation's ε₁ rises through zero and ε₂, with the free electrons' part, is 1.1.", "For light polarised along a, the ε₂ of the transitions between bands is already over 1 at 0.3 eV, the lowest energy that is looked at, so no onset is given. A clear window, in which it stays under 1 just above the plasmon, is looked for only where the plasmon lies under 5 eV.", "At 633 nm, depending on the polarisation, it reflects 73% along a, 77% along b and 69% along c, a contrast of 8 points.", "The absorption of a small sphere of it in water has no strong, clear peak between 0.5 and 5 eV, but rises to 79 μm² per μm³ by 5 eV. The sphere's plasmon needs ε₁ near −3.5 and a small ε₂.", "From 3.48 eV to 3.68 eV, ε₁ is negative for one polarisation and positive for another. But to count as hyperbolic it has to be larger in size than ε₂ in both, and no such range is 0.05 eV wide. Within that stretch it comes nearest at 3.56 eV, where ε is −1.2 + 7.3i along a, 0.31 + 10i along b and −2.0 + 13i along c."]}, "run_times": {"this_property": ["r²SCAN single point with independent-particle optics (13 atoms, 375 k-points, 60 empty bands): 41 min on 4 vCPUs (AMD EPYC)."]}}